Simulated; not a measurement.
{"title": "Electromigration barriers: the Pd vacancy on reconstructed PdSi(100)", "crystal": {"formula": "PdSi", "structure": "MnP type", "space group": "Pnma (62)", "r²SCAN conventional cell's edges in Å, and its angles": [5.583, 3.45, 6.13, 90.0, 90.0, 90.0]}, "face": "A bare cut that is reconstructed in two of its own cells, with periods of 7.0 and 6.9 Å, at 61° and 0° to [010]. That is the lowest such form that was found, 0.11 J/m² under the relaxed ideal cut in r²SCAN, without spin. The learned potentials PET-MAD and PET-OMat, and our earlier runs of defects on this face, proposed such forms, and DFT relaxed the likely ones. A wider reconstruction, or another cut or composition, may be lower still. It has Si outermost. The face was chosen before that search, among relaxed ideal cuts. Of this plane's 3 cuts this was the lowest in r²SCAN, at the exact composition. Those cuts are all between whole layers. A face with only part of its top layer wasn't among them, and can be lower.", "method": "Plane-wave PAW DFT, in a periodic slab of 120 atoms, 10.0 Å thick, with its lowest layers held, about 15 Å of vacuum and a dipole correction, at the perfect crystal's lattice at 0 K, with no spin–orbit coupling or zero-point energy. The learned potential PET-MAD proposed the starting structures, and gives none of the values. Structures and vibrations are r²SCAN's, without spin, with 0.25 eV of Gaussian smearing and k-points about 0.23 Å⁻¹ apart. Energies are single points on an interpolated mesh that is twice as fine, extrapolated from 0.15 eV of smearing to none, each with a search for lower electronic and magnetic states at 0.23 Å⁻¹. PBEsol and RPBE take those structures, scaled to their own volumes of the crystal. The smooth cutoff's middle is 390 eV in r²SCAN and 360 eV in the others. In our usual cell, of 90 sites, the defect came too near its own image, so the whole search was repeated in this wider one. Forms or routes that had seemed lower in a narrower cell were then tried in this one by DFT, where they fitted. The runs below include every cell's, and our tests of size began from the usual cells. The chemical potentials come from a bulk cell of 96 sites. The vibrations of form 2, form 3 and the saddle of hop 20 were run separately, in 29 minutes on an H100, and aren't among its listed runs.", "lab_check": "This method missed its lab check. The main method differed from 11 measured barriers of a metal's own adatom, on faces of Al, Cu, Ir, Rh and W, by 22% on average (9 too high), and gave no value for 1 more. Our limit for passing is 20%. Vacancies, formation energies and compounds' faces are unchecked.", "our_tests": "In r²SCAN, on pure metals, larger slabs moved 47 defects' easiest barriers on average by 5% of their mean size (0.29 eV at most, and 8 by over 10%), their formation energies by 10% (0.22 eV, and 22), and 39 activation energies by 4% (0.28 eV, and 7). Denser k-points moved barriers and activation energies by under 1% on average, and δD's prefactor by up to twofold. Compounds' faces weren't tested so. A search can miss a lower form or route. ", "about": "As this defect travels it carries 1 Pd atom the other way. A migration barrier is the highest saddle of the lowest route found on which the defect advances without end, over the lowest form that has the same atoms, which needn't lie on that route. How much it carries depends on its number too, so the activation energy adds its formation energy, with atoms taken from or given to the bulk. That is an effective energy at 300 °C, with the chemical potentials that the bulk's single defects set at the exact composition. δD is its number per area in equilibrium, with its vibrations' entropy, times its diffusion coefficient and an atom's volume, on a terrace with no steps or thermal expansion. Neither δD nor the activation energy is given where it forms for under 0.15 eV in this slab, since a face with so cheap a defect wouldn't stay in this form. Rates are from classical harmonic transition-state theory, with the forms in equilibrium with each other, and are poor for barriers under about 0.15 eV. All methods use r²SCAN's vibrations of all the free atoms, in which any mode under 0.6 THz counts as that, but for a saddle's unstable one. Diffusion is that of a walk on the listed hops. A hop with no prefactor of its own takes that of r²SCAN's limiting one, and a form with no vibrations of its own takes the entropy of r²SCAN's lowest. The walk's count of parallel paths can be threefold off. The temperatures stand for a working chip, an accelerated test and the hottest step in making its wiring, at zero pressure. The current's force isn't calculated here. Lengths are in Å, volumes in Å³, charges in e and moments in μB. Bader charges are rough, and are left out where the program found their basins unstable. In r²SCAN the Pd vacancy on (100) rests at 0 K as 2 × Si vacancy, Si on Pd's site and Si adatom, which is 0.98 eV lower, and its barrier counts from there.", "search": {"about": "The potential tried hops of near atoms of either element into an empty site, and of two in a chain where one alone fell back. The defect had to stay within about 5 Å across, with at most three further misplaced atoms or empty sites, and no deeper than 1.6 Å, not counting any rise of the reconstruction. That width left out its displaced neighbours. It sought no saddle over 7 eV. r²SCAN screened the likely hops by single points, and refined the lowest routes by climbing-image elastic bands.", "on the potential": {"forms": 51, "elastic bands": 498}, "in r²SCAN": {"single points": 55, "relaxations": 27, "elastic bands": 35}}, "effective formation energy of its lowest form, eV": {"RPBE": -0.4}, "supercell": [[6.9001, 12.2611, 0.0], [-13.8002, 0.0, 0.0], [0.0, 0.0, 24.0]], "top layers of the clean face, in r²SCAN": {"Si": {"mean Bader charge": 0.28}}, "forms, with energies over each method's lowest": [{"form": 1, "energy, eV": {"r²SCAN": 0.0, "PBEsol": 0.0, "RPBE": 0.0}, "in r²SCAN": {"parts": [{"part": "Si vacancy", "site's depth under the top": 0.6, "neighbours": {"Pd": "1 at 2.39, 1 at 2.60, 1 at 2.63", "Si": "1 at 2.56, 1 at 2.65, 1 at 3.38"}, "neighbours in the perfect cell": {"Si": "1 at 2.31, 2 at 2.66", "Pd": "1 at 2.40, 2 at 2.58"}, "neighbours' mean Bader charges": {"Pd": -0.57, "Si": 0.66}}, {"part": "Si vacancy", "site's depth under the top": 0.0, "neighbours": {"Pd": "2 at 2.48", "Si": "1 at 2.54, 1 at 4.00"}, "neighbours in the perfect cell": {"Si": "1 at 2.31", "Pd": "1 at 2.42, 2 at 2.53"}, "neighbours' mean Bader charges": {"Pd": -0.53, "Si": 0.3}}, {"part": "Si on Pd's site", "site's depth under the top": 1.7, "neighbours": {"Si": "1 at 2.38, 1 at 2.40, 1 at 2.44", "Pd": "1 at 2.64, 1 at 2.70, 1 at 2.78"}, "Bader charge": 0.06}, {"part": "Si adatom", "height over the top": -0.95, "straight beneath": "Si, 5.3 down", "neighbours": {"Pd": "2 at 2.41, 1 at 2.45", "Si": "1 at 2.58, 1 at 2.62"}, "Bader charge": 0.54}], "the parts' distances from each other, from an antisite's lattice site": [2.31, 4.1, 3.38, 2.42, 4.0, 5.04], "structure": {"elements, in order": "Si24Pd32Si32Pd31", "positions": [[0.8625, 5.6875, 7.4988], [-9.4876, 5.6875, 7.4988], [-11.2127, 2.6223, 8.3258], [-7.7626, 2.6223, 8.3258], [0.8625, 3.5083, 10.2904], [-9.4876, 3.5083, 10.2904], [-6.0376, 5.6875, 7.4988], [-2.5875, 5.6875, 7.4988], [-4.3126, 2.6223, 8.3258], [-0.8625, 2.6223, 8.3258], [-6.0376, 3.5083, 10.2904], [-2.5875, 3.5083, 10.2904], [4.3126, 11.818, 7.4988], [-6.0376, 11.818, 7.4988], [-7.7626, 8.7528, 8.3258], [-4.3125, 8.7528, 8.3258], [4.3126, 9.6388, 10.2904], [-6.0376, 9.6388, 10.2904], [-2.5875, 11.818, 7.4988], [0.8625, 11.818, 7.4988], [-0.8625, 8.7528, 8.3258], [2.5876, 8.7528, 8.3258], [-2.5875, 9.6388, 10.2904], [0.8625, 9.6388, 10.2904], [-11.2127, 4.2367, 6.5], [-7.7626, 4.2367, 6.5], [0.8625, 1.8939, 6.5331], [-9.4876, 1.8939, 6.5331], [2.5875, 4.9591, 9.2916], [-7.7626, 4.9591, 9.2916], [-12.9377, 1.1714, 9.3247], [-9.4876, 1.1714, 9.3247], [-4.3126, 4.2367, 6.5], [-0.8625, 4.2367, 6.5], [-6.0376, 1.8939, 6.5331], [-2.5875, 1.8939, 6.5331], [-4.3126, 4.9591, 9.2916], [-0.8625, 4.9591, 9.2916], [-6.0376, 1.1714, 9.3247], [-2.5875, 1.1714, 9.3247], [-7.7626, 10.3672, 6.5], [-4.3125, 10.3672, 6.5], [4.3126, 8.0244, 6.5331], [-6.0376, 8.0244, 6.5331], [6.0375, 11.0896, 9.2916], [-4.3125, 11.0896, 9.2916], [-9.4876, 7.3019, 9.3247], [-6.0376, 7.3019, 9.3247], [-0.8625, 10.3672, 6.5], [2.5876, 10.3672, 6.5], [-2.5875, 8.0244, 6.5331], [0.8625, 8.0244, 6.5331], [-0.8625, 11.0896, 9.2916], [2.5876, 11.0896, 9.2916], [-2.5875, 7.3019, 9.3247], [0.8625, 7.3019, 9.3247], [-11.234, 0.4429, 11.1541], [-7.7472, 0.4125, 11.1715], [0.859, 5.6463, 12.9437], [-9.4647, 5.6857, 13.1826], [-11.3764, 2.7021, 14.0206], [-7.7123, 2.6379, 14.0712], [4.2173, 3.689, 15.5832], [0.8626, 7.3733, 14.6648], [-4.3372, 0.4197, 11.173], [-0.8469, 0.4316, 11.1539], [-6.0189, 5.6911, 13.0708], [-2.5726, 5.6848, 13.2295], [-4.2419, 2.7057, 14.0297], [-0.9018, 2.7843, 14.0465], [-5.9347, 3.3933, 15.9645], [-5.949, 5.6567, 16.5618], [-7.7617, 6.5541, 11.1536], [-4.3013, 6.5586, 11.1548], [4.3071, 11.8336, 13.1089], [-6.0547, 11.8617, 13.1926], [-7.6683, 8.8723, 14.0187], [-4.4473, 8.9046, 14.0637], [4.3432, 9.5469, 15.9365], [4.3133, 11.7868, 16.5517], [-0.9155, 6.5731, 11.1317], [2.6223, 6.571, 11.1294], [-2.5965, 11.8409, 13.0954], [0.8586, 11.7826, 13.2175], [-0.9757, 8.8046, 14.1004], [2.6849, 8.7932, 14.0989], [-2.6561, 9.5627, 15.9468], [-2.6094, 11.7986, 16.5521], [-11.1644, 4.2224, 12.0563], [-7.7917, 4.2176, 12.0755], [0.848, 1.9094, 12.0822], [-9.4881, 1.8622, 12.1138], [-7.6804, 4.9658, 14.8333], [-13.0623, 1.3041, 14.8306], [-9.5603, 1.3377, 14.901], [-4.2589, 4.2129, 12.0337], [-0.9206, 4.2133, 12.0269], [-6.0498, 1.8762, 12.1153], [-2.5756, 1.8699, 12.0991], [-4.39, 4.9997, 14.7279], [2.4669, 5.0991, 14.7268], [-5.9534, 1.2604, 14.8755], [-2.5529, 1.257, 14.85], [-7.7465, 10.3573, 12.0347], [-4.3401, 10.3675, 12.0412], [4.316, 8.0056, 12.1175], [-6.0334, 8.0186, 12.0899], [5.9626, 11.1526, 14.7343], [-4.2444, 11.2081, 14.7266], [-9.2869, 7.3873, 14.8701], [-6.0593, 7.3344, 14.8292], [-0.8362, 10.3365, 12.06], [2.5516, 10.3361, 12.059], [-2.5964, 8.0064, 12.1178], [0.8537, 7.9517, 12.0877], [-0.9997, 11.1554, 14.7414], [2.6932, 11.1253, 14.7476], [-2.8035, 7.4234, 14.8777], [-0.6791, 5.1549, 14.656]]}}}, {"form": 2, "energy, eV": {"r²SCAN": 0.15, "PBEsol": 0.08, "RPBE": 0.12}, "in r²SCAN": {"parts": [{"part": "Si vacancy", "site's depth under the top": 0.6}, {"part": "Si vacancy", "site's depth under the top": 0.0}, {"part": "Si on Pd's site", "site's depth under the top": 1.8}, {"part": "Si adatom", "height over the top": -0.87, "straight beneath": "Si, 5.4 down", "neighbours": {"Pd": "1 at 2.37, 2 at 2.42", "Si": "1 at 2.58, 1 at 2.60"}}], "the parts' distances from each other, from an antisite's lattice site": [2.31, 2.58, 3.41, 2.53, 4.1, 5.36], "its vibrations' entropy over form 1's, in k": 0.8, "its share of these defects at 300 °C": 0.09}}, {"form": 3, "energy, eV": {"r²SCAN": 0.16, "PBEsol": 0.13, "RPBE": 0.15}, "in r²SCAN": {"parts": [{"part": "Si vacancy", "site's depth under the top": 0.6}, {"part": "Si vacancy", "site's depth under the top": 0.0}, {"part": "Si on Pd's site", "site's depth under the top": 1.8}, {"part": "Si adatom", "height over the top": -0.36, "straight beneath": "no atom", "neighbours": {"Pd": "1 at 2.38, 1 at 2.40, 1 at 2.65", "Si": "1 at 2.54, 1 at 2.57"}}], "the parts' distances from each other, from an antisite's lattice site": [2.31, 2.58, 4.35, 2.53, 2.5, 4.4], "its vibrations' entropy over form 1's, in k": 0.9, "its share of these defects at 300 °C": 0.08}}, {"form": 4, "energy, eV": {"r²SCAN": 0.27, "PBEsol": 0.16, "RPBE": 0.2}, "in r²SCAN": {"parts": [{"part": "Si vacancy", "site's depth under the top": 0.6}, {"part": "Si vacancy", "site's depth under the top": 0.0}, {"part": "Si on Pd's site", "site's depth under the top": 1.8}, {"part": "Si adatom", "height over the top": -1.31, "straight beneath": "no atom", "neighbours": {"Pd": "1 at 2.33, 1 at 2.45, 1 at 2.46", "Si": "1 at 2.50, 1 at 3.00"}}], "dumbbell": "Si and Pd share Pd's site, 2.33 Å apart.", "the parts' distances from each other, from an antisite's lattice site": [2.31, 2.58, 3.17, 2.53, 3.0, 4.32], "other atoms far off any site, with that distance": [["Pd", 1.42]]}}, {"form": 5, "energy, eV": {"r²SCAN": 0.27, "PBEsol": 0.32, "RPBE": 0.23}, "in r²SCAN": {"parts": [{"part": "Si vacancy", "site's depth under the top": 0.0}, {"part": "Si on Pd's site", "site's depth under the top": 1.7}], "the parts' distances from each other, from an antisite's lattice site": [2.42]}}, {"form": 6, "energy, eV": {"r²SCAN": 0.32, "PBEsol": 0.25, "RPBE": 0.22}, "in r²SCAN": {"parts": [{"part": "Si vacancy", "site's depth under the top": 0.6}, {"part": "Si vacancy", "site's depth under the top": 0.0}, {"part": "Si on Pd's site", "site's depth under the top": 1.8}, {"part": "Si adatom", "height over the top": -0.67, "straight beneath": "Si, 5.6 down", "neighbours": {"Si": "1 at 2.46, 1 at 2.66, 1 at 2.71", "Pd": "1 at 2.47, 1 at 2.51"}}], "the parts' distances from each other, from an antisite's lattice site": [2.31, 2.58, 3.34, 2.53, 3.98, 2.46]}}, {"form": 7, "energy, eV": {"r²SCAN": 0.35, "PBEsol": 0.36, "RPBE": 0.34}, "in r²SCAN": {"parts": [{"part": "Si vacancy", "site's depth under the top": 0.6}, {"part": "Si vacancy", "site's depth under the top": 0.0}, {"part": "Si on Pd's site", "site's depth under the top": 1.7}, {"part": "Si adatom", "height over the top": -0.62, "straight beneath": "no atom", "neighbours": {"Pd": "1 at 2.30, 1 at 2.31, 1 at 2.50", "Si": "1 at 2.83"}}], "the parts' distances from each other, from an antisite's lattice site": [2.31, 4.1, 3.78, 2.42, 3.55, 4.31]}}, {"form": 8, "energy, eV": {"r²SCAN": 0.42, "PBEsol": 0.39, "RPBE": 0.31}, "in r²SCAN": {"parts": [{"part": "Si vacancy", "site's depth under the top": 0.0}, {"part": "Si on Pd's site", "site's depth under the top": 1.8}], "the parts' distances from each other, from an antisite's lattice site": [2.53]}}, {"form": 9, "energy, eV": {"r²SCAN": 0.47, "PBEsol": 0.56, "RPBE": 0.39}, "in r²SCAN": {"parts": [{"part": "Si vacancy", "site's depth under the top": 0.0}, {"part": "Si on Pd's site", "site's depth under the top": 1.8}], "the parts' distances from each other, from an antisite's lattice site": [2.53], "other atoms far off any site, with that distance": [["Si", 1.74]]}}, {"form": 10, "energy, eV": {"r²SCAN": 0.6, "PBEsol": 0.54}, "in r²SCAN": {"parts": [{"part": "Si vacancy", "site's depth under the top": 0.0}, {"part": "Si vacancy", "site's depth under the top": 0.0}, {"part": "Si on Pd's site", "site's depth under the top": 1.8}, {"part": "Si on Pd's site", "site's depth under the top": 1.8}, {"part": "Pd adatom", "height over the top": -1.96, "straight beneath": "no atom", "neighbours": {"Si": "1 at 2.32, 2 at 2.46, 2 at 2.51", "Pd": "2 at 2.95"}}], "the parts' distances from each other, from an antisite's lattice site": [6.9, 2.53, 5.57, 4.19, 5.57, 2.53, 4.22, 3.57, 1.93, 1.96], "other atoms far off any site, with that distance": [["Si", 0.61]]}}, {"form": 11, "energy, eV": {"r²SCAN": 0.74, "PBEsol": 0.75, "RPBE": 0.61}, "in r²SCAN": {"parts": [{"part": "Si vacancy", "site's depth under the top": 0.6}, {"part": "Si on Pd's site", "site's depth under the top": 1.8}], "the parts' distances from each other, from an antisite's lattice site": [2.58]}}, {"form": 12, "energy, eV": {"r²SCAN": 0.75, "PBEsol": 0.74, "RPBE": 0.6}, "in r²SCAN": {"parts": [{"part": "Si vacancy", "site's depth under the top": 0.6}, {"part": "Si on Pd's site", "site's depth under the top": 1.8}], "the parts' distances from each other, from an antisite's lattice site": [2.58], "other atoms far off any site, with that distance": [["Pd", 1.41], ["Si", 1.27], ["Si", 1.26]]}}, {"form": 13, "energy, eV": {"r²SCAN": 0.75, "PBEsol": 0.71, "RPBE": 0.63}, "in r²SCAN": {"parts": [{"part": "Si vacancy", "site's depth under the top": 0.6}, {"part": "Si on Pd's site", "site's depth under the top": 1.8}], "the parts' distances from each other, from an antisite's lattice site": [2.58], "other atoms far off any site, with that distance": [["Si", 0.86], ["Si", 0.78]]}}, {"form": 14, "energy, eV": {"r²SCAN": 0.98, "PBEsol": 1.04, "RPBE": 0.84}, "in r²SCAN": {"parts": [{"part": "Pd vacancy", "site's depth under the top": 1.7}]}}, {"form": 15, "energy, eV": {"r²SCAN": 1.02, "PBEsol": 0.96, "RPBE": 0.8}, "in r²SCAN": {"parts": [{"part": "Si vacancy", "site's depth under the top": 0.0}, {"part": "Si vacancy", "site's depth under the top": 0.0}, {"part": "Si on Pd's site", "site's depth under the top": 1.8}, {"part": "Si on Pd's site", "site's depth under the top": 1.7}, {"part": "Pd adatom", "height over the top": -0.7, "straight beneath": "no atom", "neighbours": {"Si": "1 at 2.27, 2 at 2.35, 1 at 2.69"}}], "the parts' distances from each other, from an antisite's lattice site": [7.03, 2.53, 5.85, 3.24, 6.04, 2.42, 4.01, 4.16, 2.16, 2.63]}}, {"form": 16, "energy, eV": {"r²SCAN": 1.11, "PBEsol": 1.05, "RPBE": 0.96}, "in r²SCAN": {"parts": [{"part": "Si vacancy", "site's depth under the top": 0.0}, {"part": "Pd vacancy", "site's depth under the top": 1.8}, {"part": "Si adatom", "height over the top": -0.28, "straight beneath": "no atom", "neighbours": {"Pd": "1 at 2.39, 1 at 2.40, 1 at 2.71", "Si": "1 at 2.52, 1 at 2.61"}}], "the parts' distances from each other": [2.53, 2.58, 4.51], "other atoms far off any site, with that distance": [["Si", 0.99]]}}, {"form": 17, "energy, eV": {"r²SCAN": 1.38, "PBEsol": 1.22, "RPBE": 1.15}, "in r²SCAN": {"parts": [{"part": "Si vacancy", "site's depth under the top": 0.0}, {"part": "Si on Pd's site", "site's depth under the top": 1.8}], "the parts' distances from each other, from an antisite's lattice site": [2.53], "other atoms far off any site, with that distance": [["Pd", 1.63], ["Si", 1.08]]}}], "hops, with energies likewise": [{"hop": 1, "from form": 4, "to form": 4, "moves": ["Pd goes 0.96 Å", "Si goes 0.93 Å, from Pd's site to off the sites", "Si goes 0.93 Å, from off the sites to Pd's site"], "saddle, eV": {"r²SCAN": 0.33, "PBEsol": 0.18, "RPBE": 0.24}}, {"hop": 2, "from form": 7, "to form": 1, "moves": ["Si goes 1.37 Å"], "saddle, eV": {"r²SCAN": 0.39, "PBEsol": 0.37, "RPBE": 0.36}}, {"hop": 3, "from form": 2, "to form": 4, "moves": ["Si goes 1.76 Å", "Pd goes 1.52 Å, from Pd's site to off the sites"], "saddle, eV": {"r²SCAN": 0.55, "PBEsol": 0.47, "RPBE": 0.44}}, {"hop": 4, "from form": 8, "to form": 9, "moves": ["Si goes 1.73 Å, from Si's site to off the sites"], "saddle, eV": {"r²SCAN": 0.59, "PBEsol": 0.66, "RPBE": 0.47}}, {"hop": 5, "from form": 6, "to form": 9, "moves": ["Si goes 1.74 Å"], "saddle, eV": {"r²SCAN": 0.59, "PBEsol": 0.65, "RPBE": 0.5}}, {"hop": 6, "from form": 5, "to form": 1, "moves": ["Si goes 3.36 Å, from Si's site to off the sites"], "saddle, eV": {"r²SCAN": 0.82, "PBEsol": 0.92, "RPBE": 0.71}}, {"hop": 7, "from form": 13, "to form": 6, "moves": ["Si goes 1.89 Å, from Si's site to Pd's site", "Si goes 1.69 Å"], "saddle, eV": {"r²SCAN": 0.86, "PBEsol": 0.77, "RPBE": 0.76}}, {"hop": 8, "from form": 8, "to form": 10, "moves": ["Si goes 2.02 Å, from Si's site to Pd's site", "Pd goes 2.01 Å, from Pd's site to off the sites"], "saddle, eV": {"r²SCAN": 0.9, "PBEsol": 0.82, "RPBE": 0.71}, "r²SCAN Vineyard prefactor from form 1, THz": 260.0}, {"hop": 9, "from form": 8, "to form": 2, "moves": ["Si goes 3.47 Å, from Si's site to off the sites"], "saddle, eV": {"r²SCAN": 0.9, "PBEsol": 0.92, "RPBE": 0.78}, "r²SCAN Vineyard prefactor from form 1, THz": 62.0}, {"hop": 10, "from form": 12, "to form": 13, "moves": ["Pd goes 1.89 Å, from off the sites to Pd's site", "Si goes 1.12 Å, from off the sites to Si's site"], "saddle, eV": {"r²SCAN": 0.93, "PBEsol": 0.93, "RPBE": 0.81}}, {"hop": 11, "from form": 1, "to form": 3, "moves": ["Pd goes 2.54 Å, from Pd's site to Pd's site", "Si goes 2.34 Å, from off the sites to Pd's site", "Si goes 2.3 Å, from Pd's site to off the sites"], "saddle, eV": {"r²SCAN": 1.06, "PBEsol": 0.98, "RPBE": 0.86}, "r²SCAN Vineyard prefactor from form 1, THz": 20.0}, {"hop": 12, "from form": 3, "to form": 11, "moves": ["Si goes 2.82 Å, from off the sites to Si's site"], "saddle, eV": {"r²SCAN": 1.05, "PBEsol": 1.05, "RPBE": 0.93}, "note": "To within 0.15 Å, its saddle is also that of hop 13, and they share its rate in the diffusion."}, {"hop": 13, "from form": 13, "to form": 3, "moves": ["Si goes 3.01 Å, from Si's site to off the sites"], "saddle, eV": {"r²SCAN": 1.05, "PBEsol": 1.05, "RPBE": 0.93}, "r²SCAN Vineyard prefactor from form 1, THz": 25.0, "note": "To within 0.15 Å, its saddle is also that of hop 12, and they share its rate in the diffusion."}, {"hop": 14, "from form": 13, "to form": 8, "moves": ["Si goes 2.78 Å, from off the sites to Si's site", "Si goes 1.74 Å, from Si's site to Pd's site"], "saddle, eV": {"r²SCAN": 1.06, "PBEsol": 1.06, "RPBE": 0.87}}, {"hop": 15, "from form": 16, "to form": 3, "moves": ["Si goes 1.98 Å, from off the sites to Pd's site"], "saddle, eV": {"r²SCAN": 1.13, "PBEsol": 1.06, "RPBE": 0.97}}, {"hop": 16, "from form": 5, "to form": 15, "moves": ["Si goes 2.53 Å, from Si's site to Pd's site", "Pd goes 2.15 Å, from Pd's site to off the sites"], "saddle, eV": {"r²SCAN": 1.35, "PBEsol": 1.19, "RPBE": 1.1}}, {"hop": 17, "from form": 8, "to form": 11, "moves": ["Si goes 2.1 Å, from Pd's site to Si's site", "Si goes 2.57 Å, from Si's site to Pd's site"], "saddle, eV": {"r²SCAN": 1.25, "PBEsol": 1.33, "RPBE": 1.06}}, {"hop": 18, "from form": 12, "to form": 7, "moves": ["Pd goes 2.66 Å, from Pd's site to Pd's site", "Si goes 2.53 Å, from off the sites to Pd's site", "Pd goes 1.63 Å, from off the sites to Pd's site", "Si goes 1.02 Å"], "saddle, eV": {"r²SCAN": 1.42, "PBEsol": 1.19, "RPBE": 1.22}}, {"hop": 19, "from form": 5, "to form": 3, "moves": ["Si goes 2.62 Å, from Si's site to Pd's site", "Pd goes 2.43 Å, from Pd's site to Pd's site", "Si goes 2.33 Å, from Pd's site to off the sites"], "saddle, eV": {"r²SCAN": 1.42, "PBEsol": 1.25, "RPBE": 1.21}}, {"hop": 20, "from form": 8, "to form": 17, "moves": ["Pd goes 1.6 Å, from Pd's site to off the sites", "Si goes 1.08 Å, from Si's site to off the sites"], "saddle, eV": {"r²SCAN": 1.49, "PBEsol": 1.42, "RPBE": 1.23}, "r²SCAN Vineyard prefactor from form 1, THz": 1200.0}, {"hop": 21, "from form": 8, "to form": 16, "moves": ["Si goes 4.38 Å, from Pd's site to off the sites"], "saddle, eV": {"r²SCAN": 1.43, "PBEsol": 1.43, "RPBE": 1.25}}, {"hop": 22, "from form": 15, "to form": 17, "moves": ["Pd goes 2.35 Å", "Si goes 1.47 Å, from Pd's site to off the sites"], "saddle, eV": {"r²SCAN": 1.63, "PBEsol": 1.36, "RPBE": 1.34}, "r²SCAN Vineyard prefactor from form 1, THz": 3600.0}], "directions": {"along [010]": {"the hops in one period of r²SCAN's route, each in some orientation and sense": [8, 8, 9, 3, 1, 3, 9], "limiting hop": {"r²SCAN": 8, "PBEsol": 9, "RPBE": 9}, "migration barrier, eV": {"r²SCAN": 0.9, "PBEsol": 0.92, "RPBE": 0.78, "spread": "0.14 eV, or 17% of their mean size"}, "form 1 isn't on this route, whose barrier from its own lowest form is, in eV": {"r²SCAN": 0.75, "PBEsol": 0.84, "RPBE": 0.65}, "rates": {"r²SCAN unstable mode, i THz": 1.9, "r²SCAN Vineyard prefactor from form 1, in the fixed cell, THz": 260.0, "prefactor in a method with another limiting hop or lowest form, from r²SCAN's vibrations of those, as used, THz": {"PBEsol": 62.0, "RPBE": 62.0}, "log10 of the passages over one such saddle each way, per second, over the number of defects in the lowest form": {"100 °C": {"r²SCAN": 2.3, "PBEsol": 1.3, "RPBE": 3.3, "spread": 2.0}, "300 °C": {"r²SCAN": 6.5, "PBEsol": 5.7, "RPBE": 7.0, "spread": 1.3}, "400 °C": {"r²SCAN": 7.7, "PBEsol": 6.9, "RPBE": 8.0, "spread": 1.1}}}, "log10 of the defect's own diffusion coefficient at 300 °C, in cm²/s": {"r²SCAN": -9.2, "PBEsol": -9.5, "RPBE": -8.1}, "limiting saddle, in r²SCAN": {"moving atoms": [{"element": "Si", "off the straight line": 0.17, "neighbours": {"Si": "1 at 2.28", "Pd": "1 at 2.35, 1 at 2.47, 1 at 2.53"}, "Bader charge": 0.42}, {"element": "Pd", "off the straight line": 0.29, "neighbours": {"Si": "1 at 2.37, 1 at 2.44, 1 at 2.47, 1 at 2.75, 1 at 2.81", "Pd": "1 at 2.92, 1 at 3.00"}, "Bader charge": -0.53}], "structure": {"elements, in order": "Si24Pd32Si32Pd31", "positions": [[0.8625, 5.6875, 7.4988], [-9.4876, 5.6875, 7.4988], [-11.2127, 2.6223, 8.3258], [-7.7626, 2.6223, 8.3258], [0.8625, 3.5083, 10.2904], [-9.4876, 3.5083, 10.2904], [-6.0376, 5.6875, 7.4988], [-2.5875, 5.6875, 7.4988], [-4.3126, 2.6223, 8.3258], [-0.8625, 2.6223, 8.3258], [-6.0376, 3.5083, 10.2904], [-2.5875, 3.5083, 10.2904], [4.3126, 11.818, 7.4988], [-6.0376, 11.818, 7.4988], [-7.7626, 8.7528, 8.3258], [-4.3125, 8.7528, 8.3258], [4.3126, 9.6388, 10.2904], [-6.0376, 9.6388, 10.2904], [-2.5875, 11.818, 7.4988], [0.8625, 11.818, 7.4988], [-0.8625, 8.7528, 8.3258], [2.5876, 8.7528, 8.3258], [-2.5875, 9.6388, 10.2904], [0.8625, 9.6388, 10.2904], [-11.2127, 4.2367, 6.5], [-7.7626, 4.2367, 6.5], [0.8625, 1.8939, 6.5331], [-9.4876, 1.8939, 6.5331], [2.5875, 4.9591, 9.2916], [-7.7626, 4.9591, 9.2916], [-12.9377, 1.1714, 9.3247], [-9.4876, 1.1714, 9.3247], [-4.3126, 4.2367, 6.5], [-0.8625, 4.2367, 6.5], [-6.0376, 1.8939, 6.5331], [-2.5875, 1.8939, 6.5331], [-4.3126, 4.9591, 9.2916], [-0.8625, 4.9591, 9.2916], [-6.0376, 1.1714, 9.3247], [-2.5875, 1.1714, 9.3247], [-7.7626, 10.3672, 6.5], [-4.3125, 10.3672, 6.5], [4.3126, 8.0244, 6.5331], [-6.0376, 8.0244, 6.5331], [6.0375, 11.0896, 9.2916], [-4.3125, 11.0896, 9.2916], [-9.4876, 7.3019, 9.3247], [-6.0376, 7.3019, 9.3247], [-0.8625, 10.3672, 6.5], [2.5876, 10.3672, 6.5], [-2.5875, 8.0244, 6.5331], [0.8625, 8.0244, 6.5331], [-0.8625, 11.0896, 9.2916], [2.5876, 11.0896, 9.2916], [-2.5875, 7.3019, 9.3247], [0.8625, 7.3019, 9.3247], [-11.2271, 0.4363, 11.1576], [-7.7539, 0.4182, 11.1638], [0.7584, 5.6606, 13.1061], [-9.397, 5.6917, 12.9773], [-11.1252, 2.7262, 14.0776], [-7.7124, 2.5899, 13.956], [0.9432, 3.6887, 15.7926], [2.6856, 5.1323, 14.816], [-4.3142, 0.4229, 11.1508], [-0.8364, 0.4284, 11.1609], [-6.0165, 5.6863, 13.1415], [-2.6368, 5.6623, 13.2002], [-4.2667, 2.6918, 14.0588], [-0.8817, 2.6817, 14.0067], [-6.1435, 3.3253, 15.9549], [-6.4828, 5.5688, 16.1786], [-7.7326, 6.5661, 11.1357], [-4.2864, 6.5454, 11.1767], [4.318, 11.8266, 13.1086], [-6.0454, 11.8451, 13.2278], [-7.8292, 8.7994, 14.0349], [-4.3223, 8.8513, 14.0276], [4.2723, 9.4454, 15.9264], [4.3035, 11.6965, 16.5242], [-0.9027, 6.5409, 11.1667], [2.5796, 6.5841, 11.129], [-2.5701, 11.8163, 13.1174], [0.8613, 11.785, 13.1711], [-0.7736, 8.7563, 14.1256], [2.5337, 8.8538, 13.9854], [-2.5745, 9.5233, 15.9351], [-2.5438, 11.7574, 16.5472], [-11.2362, 4.2744, 12.134], [-7.6835, 4.2163, 12.0683], [0.8605, 1.8904, 12.0968], [-9.4943, 1.8923, 12.1046], [-8.4121, 4.6311, 14.9465], [-12.8899, 1.3816, 14.8816], [-9.4489, 1.2429, 14.8522], [-4.2912, 4.1907, 12.0457], [-0.9118, 4.1846, 12.031], [-6.0216, 1.8659, 12.1044], [-2.5846, 1.8604, 12.099], [-4.4529, 4.9668, 14.7954], [-0.8569, 4.9846, 14.7771], [-5.984, 1.225, 14.8594], [-2.5714, 1.2394, 14.8717], [-7.7261, 10.3581, 12.0416], [-4.337, 10.3657, 12.0456], [4.3334, 8.0214, 12.1092], [-6.0206, 8.0071, 12.0932], [5.9449, 11.109, 14.7388], [-4.2256, 11.1503, 14.7493], [-9.6762, 7.2619, 14.8202], [-6.0682, 7.4209, 14.7926], [-0.8401, 10.3371, 12.0515], [2.5591, 10.3418, 12.0226], [-2.5864, 8.0079, 12.1055], [0.8304, 7.9936, 12.0889], [-0.9311, 11.1053, 14.7438], [2.6742, 11.1183, 14.7327], [-2.617, 7.393, 14.8582], [1.0165, 7.2559, 14.7981]]}}}, "across [010]": {"the hops in one period of r²SCAN's route, each in some orientation and sense": [22, 20, 21, 15, 19, 16], "limiting hop": {"r²SCAN": 22, "PBEsol": 20, "RPBE": 22}, "migration barrier, eV": {"r²SCAN": 1.63, "PBEsol": 1.42, "RPBE": 1.34, "spread": "0.30 eV, or 20% of their mean size"}, "form 1 isn't on this route, whose barrier from its own lowest form is, in eV": {"r²SCAN": 1.47, "PBEsol": 1.3, "RPBE": 1.19}, "each method's limiting saddle over the plain Pd vacancy on (100), eV": {"r²SCAN": 0.65, "PBEsol": 0.38, "RPBE": 0.49}, "rates": {"r²SCAN unstable mode, i THz": 1.8, "r²SCAN Vineyard prefactor from form 1, in the fixed cell, THz": 3600.0, "doubt": "This prefactor is over a hundred times our hops' median. Higher saddles tend to have larger ones, as they soften more of the vibrations. We haven't tested whether the harmonic approximation holds there, so these rates may be far off.", "prefactor in a method with another limiting hop or lowest form, from r²SCAN's vibrations of those, as used, THz": {"PBEsol": 1200.0}, "log10 of the passages over one such saddle each way, per second, over the number of defects in the lowest form": {"100 °C": {"r²SCAN": -6.5, "PBEsol": -4.1, "RPBE": -2.5, "spread": 4.0}, "300 °C": {"r²SCAN": 1.2, "PBEsol": 2.6, "RPBE": 3.8, "spread": 2.6}, "400 °C": {"r²SCAN": 3.3, "PBEsol": 4.5, "RPBE": 5.6, "spread": 2.3}}}, "log10 of the defect's own diffusion coefficient at 300 °C, in cm²/s": {"r²SCAN": -13.4, "PBEsol": -12.1, "RPBE": -10.9}, "limiting saddle, in r²SCAN": {"moving atoms": [{"element": "Pd", "off the straight line": 0.34, "neighbours": {"Si": "1 at 2.32, 1 at 2.37, 1 at 2.39, 1 at 2.77"}, "Bader charge": -0.7}, {"element": "Si", "off the straight line": 0.07, "neighbours": {"Pd": "1 at 2.39, 1 at 2.47, 1 at 2.54", "Si": "1 at 2.40, 1 at 2.94"}, "Bader charge": 0.47}], "structure": {"elements, in order": "Si24Pd32Si32Pd31", "positions": [[0.8625, 5.6875, 7.4988], [-9.4876, 5.6875, 7.4988], [-11.2127, 2.6223, 8.3258], [-7.7626, 2.6223, 8.3258], [0.8625, 3.5083, 10.2904], [-9.4876, 3.5083, 10.2904], [-6.0376, 5.6875, 7.4988], [-2.5875, 5.6875, 7.4988], [-4.3126, 2.6223, 8.3258], [-0.8625, 2.6223, 8.3258], [-6.0376, 3.5083, 10.2904], [-2.5875, 3.5083, 10.2904], [4.3126, 11.818, 7.4988], [-6.0376, 11.818, 7.4988], [-7.7626, 8.7528, 8.3258], [-4.3125, 8.7528, 8.3258], [4.3126, 9.6388, 10.2904], [-6.0376, 9.6388, 10.2904], [-2.5875, 11.818, 7.4988], [0.8625, 11.818, 7.4988], [-0.8625, 8.7528, 8.3258], [2.5876, 8.7528, 8.3258], [-2.5875, 9.6388, 10.2904], [0.8625, 9.6388, 10.2904], [-11.2127, 4.2367, 6.5], [-7.7626, 4.2367, 6.5], [0.8625, 1.8939, 6.5331], [-9.4876, 1.8939, 6.5331], [2.5875, 4.9591, 9.2916], [-7.7626, 4.9591, 9.2916], [-12.9377, 1.1714, 9.3247], [-9.4876, 1.1714, 9.3247], [-4.3126, 4.2367, 6.5], [-0.8625, 4.2367, 6.5], [-6.0376, 1.8939, 6.5331], [-2.5875, 1.8939, 6.5331], [-4.3126, 4.9591, 9.2916], [-0.8625, 4.9591, 9.2916], [-6.0376, 1.1714, 9.3247], [-2.5875, 1.1714, 9.3247], [-7.7626, 10.3672, 6.5], [-4.3125, 10.3672, 6.5], [4.3126, 8.0244, 6.5331], [-6.0376, 8.0244, 6.5331], [6.0375, 11.0896, 9.2916], [-4.3125, 11.0896, 9.2916], [-9.4876, 7.3019, 9.3247], [-6.0376, 7.3019, 9.3247], [-0.8625, 10.3672, 6.5], [2.5876, 10.3672, 6.5], [-2.5875, 8.0244, 6.5331], [0.8625, 8.0244, 6.5331], [-0.8625, 11.0896, 9.2916], [2.5876, 11.0896, 9.2916], [-2.5875, 7.3019, 9.3247], [0.8625, 7.3019, 9.3247], [-11.2216, 0.4249, 11.1659], [-7.7652, 0.4232, 11.1703], [0.7534, 5.6532, 13.0687], [-9.3914, 5.7045, 13.0357], [-11.2553, 2.63, 13.9505], [-7.7919, 2.7175, 14.0328], [0.923, 3.6276, 15.7879], [2.6552, 5.0857, 14.7899], [-4.3216, 0.4292, 11.1511], [-0.851, 0.4062, 11.1683], [-5.9976, 5.6866, 13.1445], [-2.6025, 5.702, 13.1702], [-4.2625, 2.6928, 14.0675], [-0.9276, 2.7097, 14.0023], [-6.0135, 3.4329, 15.9226], [-5.9952, 5.6672, 16.5355], [-7.7343, 6.5777, 11.1246], [-4.2912, 6.5518, 11.1688], [4.3186, 11.7988, 13.1541], [-6.0636, 11.8204, 13.17], [-7.8213, 8.7405, 14.0721], [-4.346, 8.8524, 14.0372], [4.2625, 9.4621, 15.9042], [4.3251, 11.7044, 16.4995], [-0.9025, 6.5503, 11.1496], [2.5814, 6.5948, 11.1238], [-2.5624, 11.8478, 13.1169], [0.8855, 11.8313, 13.113], [-0.7383, 8.7162, 14.116], [2.4989, 8.8779, 14.0019], [-2.5352, 9.7628, 15.6984], [-2.4105, 12.8085, 15.3101], [-11.2145, 4.2815, 12.1264], [-7.7357, 4.2133, 12.0356], [0.8522, 1.8884, 12.0774], [-9.5032, 1.8928, 12.1553], [-7.7057, 5.0354, 14.7611], [-12.9941, 1.3257, 14.8652], [-9.5978, 2.9121, 15.5516], [-4.2925, 4.2, 12.0493], [-0.9236, 4.1831, 12.0235], [-6.0334, 1.8749, 12.0986], [-2.5907, 1.8487, 12.0986], [-4.3276, 5.0059, 14.7691], [-0.8524, 5.0073, 14.763], [-6.0585, 1.29, 14.8475], [-2.5647, 1.2262, 14.865], [-7.7598, 10.3292, 12.0436], [-4.2999, 10.3495, 12.0574], [4.3315, 8.0059, 12.1084], [-6.0199, 7.9994, 12.1053], [5.9932, 11.0694, 14.7539], [-4.2947, 11.1936, 14.7605], [-9.7226, 7.2716, 14.8289], [-6.0149, 7.3804, 14.8437], [-0.8798, 10.3431, 12.0811], [2.5809, 10.3367, 12.0248], [-2.5829, 8.0044, 12.1055], [0.8211, 8.0039, 12.0893], [-0.71, 11.0928, 14.7952], [2.6047, 11.1353, 14.7596], [-2.6247, 7.4479, 14.8659], [1.0482, 7.2084, 14.7944]]}}}}, "in a cell of 90 sites, which isn't used": {"effective formation energy, eV": {"r²SCAN": -0.36, "PBEsol": -0.39, "RPBE": -0.29}, "migration barrier, eV": {"along [010]": {"r²SCAN": 0.78, "PBEsol": 0.88, "RPBE": 0.68}, "across [010]": {"r²SCAN": 1.77, "PBEsol": 1.71, "RPBE": 1.56}}}, "for reference, copper's vacancy on (111), calculated alike": {"migration barrier, eV": {"r²SCAN": 0.74, "PBEsol": 0.75, "RPBE": 0.63}, "activation energy, with its formation, eV": {"r²SCAN": 1.61, "PBEsol": 1.68, "RPBE": 1.35}}, "doubts": ["Some of these results are doubtful; see the notes after them."], "notes_on_the_results": {"doubts": ["In r²SCAN the Pd vacancy on (100) forms for under 0.15 eV, so in equilibrium this face wouldn't stay in this form.", "In r²SCAN the Si adatom on (100) forms for under 0.15 eV, so in equilibrium this face wouldn't stay in this form."]}, "run_times": ["r²SCAN relaxation of the crystal, and its stresses in each functional, in the DFT code (8 atoms): 150 s on 16 vCPUs (AMD EPYC).", "r²SCAN relaxation of the clean face in the DFT code (30 atoms): 11 s on 16 vCPUs (AMD EPYC).", "r²SCAN relaxation, 48 runs (89 to 120 atoms): 9 to 31 s each on one H100.", "r²SCAN single point, with a search for lower electronic states, in the DFT code, 71 runs (89 to 120 atoms): 20 to 43 s each on one H100.", "PBEsol single point, with a search for lower electronic states, in the DFT code, 71 runs (89 to 120 atoms): 14 to 31 s each on one H100.", "RPBE single point, with a search for lower electronic states, in the DFT code, 71 runs (89 to 120 atoms): 15 to 44 s each on one H100.", "r²SCAN vibrations in the DFT code, 2 runs (90 to 120 atoms): 61 to 93 s each on one H100.", "search for forms and paths on a learned potential, 2 runs (89 to 119 atoms): 3,021 to 4,039 s each on 16 vCPUs (AMD EPYC, Intel Xeon 6975P-C).", "r²SCAN single points on proposed structures in the DFT code, 18 runs (89 to 119 atoms): 9 to 28 s each on one H100.", "r²SCAN climbing-image elastic band in the DFT code, 59 runs (89 to 119 atoms): 22 to 84 s each on one H100.", "r²SCAN vibrations, for some of the atoms, in the DFT code, 44 runs (89 to 119 atoms): 80 to 155 s each on one H100.", "search for forms and paths on a learned potential (119 atoms): 1,846 s on 32 vCPUs (Intel Xeon 6975P-C)."]}